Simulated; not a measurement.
{"material": "amorphous Ge₂₃Sb₂₃Se₅₄", "nominal_atomic_percent": {"Ge": 23.0, "Sb": 23.0, "Se": 54.0}, "how_its_cells_were_made": "A learned potential (a NEP) cooled 6 melts of about 100 atoms (starting temperature 1200 K) at 0.7 K/ps, under 0.3 GPa, and another, PET-MAD, annealed them. VASP, in r²SCAN+rVV10 without spin, then relaxed each glass's atoms and volume at 0 K. The melts were cooled under a load, which was chosen to bring six trial glasses near their measured densities. So fast a quench leaves more disorder than a real glass has, and the composition may really crystallise or unmix.", "cell": "Number 2 of 6. One cell's values scatter about the glass's.", "atoms_in_the_cell": {"Ge": 24, "Sb": 24, "Se": 56}, "structure": {"method": "A learned potential's quench, last relaxed in r²SCAN+rVV10 by our DFT code.", "cubic_cell_side_angstrom": 14.443, "positions_angstrom": {"Ge": [[13.85, 4.65, 1.52], [5.26, 0.27, 8.04], [6.15, 11.61, 1.69], [1.14, 8.24, 0.98], [9.53, 5.73, 5.46], [4.35, 11.68, 4.11], [13.86, 12.76, 5.44], [3.51, 5.93, 1.89], [7.42, 5.1, 8.58], [13.58, 6.43, 5.57], [10.43, 3.81, 3.9], [8.91, 0.49, 1.18], [5.97, 3.05, 1.64], [3.25, 6.06, 9.15], [8.35, 5.2, 14.39], [9.26, 3.57, 10.22], [6.17, 3.17, 7.14], [11.91, 0.09, 13.78], [1.27, 5.6, 2.88], [1.81, 12.48, 7.51], [8.61, 10.45, 8.54], [1.84, 9.21, 9.0], [4.65, 11.11, 7.53], [1.74, 4.19, 4.79]], "Sb": [[13.61, 7.77, 12.06], [10.73, 6.92, 12.19], [3.35, 10.73, 12.08], [0.76, 5.36, 11.98], [10.17, 11.63, 11.38], [4.31, 4.93, 5.51], [6.19, 6.26, 11.97], [6.66, 12.61, 13.71], [2.75, 0.91, 2.37], [2.79, 2.52, 11.92], [12.82, 10.45, 8.34], [9.96, 10.98, 2.25], [9.28, 1.23, 6.74], [0.77, 0.5, 11.65], [11.35, 8.56, 3.08], [11.61, 0.09, 3.45], [12.78, 3.61, 12.1], [11.52, 0.61, 9.59], [5.78, 11.54, 10.67], [11.35, 9.2, 6.11], [2.12, 2.92, 0.25], [0.81, 12.81, 3.17], [4.76, 0.42, 11.8], [12.86, 10.79, 13.75]], "Se": [[12.42, 5.3, 3.53], [3.37, 6.96, 6.96], [12.72, 12.75, 1.04], [10.87, 9.3, 0.3], [3.63, 13.97, 9.64], [4.48, 4.36, 0.22], [10.12, 1.5, 11.54], [13.69, 6.94, 0.32], [1.34, 11.13, 10.54], [5.03, 4.6, 9.69], [5.89, 13.32, 3.31], [1.14, 4.96, 9.44], [14.16, 1.37, 13.85], [11.32, 6.68, 6.93], [6.32, 9.62, 8.95], [3.36, 13.17, 13.26], [7.48, 7.34, 14.15], [9.22, 13.05, 14.16], [6.23, 12.91, 6.89], [0.06, 4.32, 6.45], [7.92, 4.28, 2.12], [0.99, 2.05, 3.88], [6.74, 1.15, 0.36], [9.19, 7.29, 3.55], [4.96, 9.87, 5.45], [10.53, 3.09, 8.08], [8.82, 12.68, 9.38], [7.08, 10.29, 12.6], [7.51, 6.51, 6.52], [10.84, 1.84, 0.98], [5.05, 6.53, 3.58], [1.14, 7.98, 3.33], [12.43, 12.88, 11.05], [2.73, 13.2, 5.03], [7.06, 1.48, 8.98], [3.96, 10.66, 1.99], [0.81, 10.46, 0.3], [9.03, 14.09, 3.4], [4.73, 2.46, 3.51], [11.57, 1.96, 5.31], [0.01, 14.17, 7.27], [3.26, 7.56, 0.15], [4.07, 1.79, 6.74], [8.9, 10.0, 6.26], [13.86, 8.18, 9.13], [10.74, 5.23, 14.21], [3.1, 7.86, 10.72], [11.51, 12.56, 5.32], [11.4, 5.13, 10.36], [13.71, 2.14, 10.05], [0.32, 10.65, 6.38], [7.94, 6.94, 10.25], [10.35, 9.4, 9.83], [7.3, 3.95, 12.66], [7.68, 2.49, 5.24], [7.62, 9.9, 2.43]]}}, "density": {"method": "The volume that VASP's r²SCAN+rVV10 gave after the learned potential's quench.", "known_error": "It was about 4% under the measured density in 32 chalcogenide glasses and films.", "g_per_cm3": 5.01}, "thermal_conductivity": {"method": "Calculated by the harmonic theory of Allen and Feldman, in r²SCAN+rVV10 without spin, by our plane-wave PAW DFT code. That relaxed the cell's atoms again at its volume, to 0.003 eV/Å, and found its force constants by perturbation theory, at 300 eV and Γ. They were interpolated to 4×4×4 wavevectors, with the long-ranged forces of the Born charges. A mode's diffusivity sums its couplings to the others by the heat flux, and we gave that sum's delta function a Gaussian's standard deviation of 0.35 meV, which is four spacings of the lower half of the modes. The modes have Bose–Einstein statistics, and the structure is frozen at every temperature. Anharmonicity, the long free paths of sound waves, any electrons' heat and a film's interfaces are left out.", "known_error": "It usually reads low, and it failed its check on changes. For about 35 chalcogenide glasses and films at room temperature, it gave a median of about 0.75 of the measured value, and 0.6 to 1.15 for eight in ten. Most bulk selenides read about 0.7, as did Ge₂Sb₂Te₅, the best-measured film, while one laboratory's films and two Te-rich glasses mostly read high. It followed the changes among bulk Ge–Ga–Se glasses, but among like tellurides it did worse than assuming none. Other temperatures are unchecked, and many such glasses soften or crystallise below 600 K.", "at_300_k_w_per_m_k": 0.169, "along_x_y_and_z_at_300_k_w_per_m_k": [0.178, 0.161, 0.168], "by_temperature_w_per_m_k": {"100 K": 0.154, "150 K": 0.163, "200 K": 0.166, "250 K": 0.168, "300 K": 0.169, "400 K": 0.17, "500 K": 0.171, "600 K": 0.171}}, "dielectric_response": {"method": "Perturbation theory in r²SCAN+rVV10 by our DFT code, on one shifted k-point, with the ions' part from the harmonic modes at Γ. One soft mode can dominate that part in a cell.", "known_error": "These weren't checked against measurements, and defect levels in a quenched cell's gap can inflate them. In 99 chalcogenide cells the electronic constant was a median 6% above that of a method in VASP, and the static one 9%. In this cell, the program warned that the k-points may be too few for this response.", "electronic_dielectric_constant": 11.5, "static_dielectric_constant": 24.3, "mean_born_charges_e": {"Ge": 2.36, "Sb": 2.22, "Se": -1.96}}, "run_times": ["r²SCAN+rVV10 relaxation, perturbation theory with a field and Allen–Feldman sums in our DFT code (104 atoms): 1,119 s on 16 vCPUs (AMD EPYC)."]}